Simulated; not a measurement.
{"formula": "Zr6SnSb2", "space_group": "P-62m", "property": "Bader charges", "method": {"name": "r²SCAN, with Bader's analysis of the density", "program": "our DFT code", "known_error": "In our tests on over 100 crystals, our DFT code's and VASP's mean charges of an element differed by 0.01 e in the median, and by about 0.3 e at most, in perchlorates, where our DFT code's match a calculation with all the electrons."}, "notes": ["A Bader charge is not an oxidation state: in a salt it's usually smaller, and in an alloy it also counts how the atoms share the space.", "Our own script averages the atoms' charges, and gives any maximum of the density on a bond between two like atoms of a non-metal or metalloid to those atoms.", "Electrons between the atoms, as in an electride, count as an atom's unless the density has a maximum there.", "The values leave out spin–orbit coupling."], "structure": {"cell": {"a": 7.681, "c": 4.041}, "sites": [["Zr", "3f", 0.407, 0, 0], ["Zr", "3g", 0.7441, 0, 0.5], ["Sn", "1a", 0, 0, 0], ["Sb", "2d", "1/3", "2/3", 0.5]], "relaxed_in": "r²SCAN", "starting_structure": "a calculated one from the Open Quantum Materials Database"}, "values": {"mean_charges_e": {"Zr": 0.96, "Sn": -2.01, "Sb": -1.89}, "mean_basin_volumes_Å3": {"Zr": 18.8, "Sn": 29.3, "Sb": 32.3}}, "ground_state": {"method": "r²SCAN", "program": "our DFT code", "energy_above_hull_meV_per_atom": 23, "magnetic_order": "none"}, "run_times": {"this_property": ["Our DFT code, r²SCAN single point with Bader charges (9 atoms, 588 k-points): 43 s on 4 vCPUs (AMD EPYC)."]}}